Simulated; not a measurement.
{"formula": "CoNi6Zn3", "space_group": "P2_1/m", "property": "magnetic ground state among collinear orders", "method": {"name": "r²SCAN", "program": "dft", "known_error": "On metals of V to Ni other than oxides and halides in our tests, it told rightly whether a magnet has a net moment or is an antiferromagnet in 82 of 96, made strong magnets' net moments 14% too large on average, and gave moments to 13 of 22 that have no magnetic order. Its competing phases and elements may have used any of our builds. Put on one zero, their energies agreed within 0.13 meV per atom in nine of ten, but about one magnetic run in fifty ended in another state."}, "notes": ["The moments are spins alone, and a site's is that within a sphere whose radius is about 0.4 of its atom's shortest bond.", "A label such as Ni1 counts that element's sites, in the structure's order.", "Moments that are too large can reverse the polarisation's sign, as they do in iron.", "r²SCAN puts the magnetic metals Cr, Fe and Co too low in energy beside many of their compounds, so one that has been made can seem unstable, most of all where that element is among its competing phases.", "In our tests r²SCAN made most magnetic metals' net moments too large, a few by over half. A weak moment can be several times too large, and even a large one may not be real."], "caution": "Some of these results are doubtful; see the notes after them.", "values": {"magnetic_order": "ferromagnetic", "kind_of_order_is_decided_in_this_method": true, "net_moment_μB_per_formula_unit": 4.05, "magnetisation_T": 0.42, "site_moments_μB": {"Co": 1.98, "Ni1": 0.12, "Ni2": 0.5, "Ni3": 0.38, "Ni4": 0.59, "Ni5": 0.45, "Ni6": 0.48}, "spin_polarisation_at_fermi_level_percent": -49, "list_of_orders": [{"order": "parallel spins", "energy_meV_per_magnetic_atom": 0}, {"order": "spins opposed in none of the Co–Co pairs at 2.50 Å, half at 6.20 Å and none at 7.82 Å", "energy_meV_per_magnetic_atom": 3.8}, {"order": "spins opposed in none of the Co–Co pairs at 2.50 Å, none at 6.20 Å and all at 7.82 Å", "energy_meV_per_magnetic_atom": 6.5}, {"order": "spins opposed in none of the Co–Co pairs at 2.50 Å, all at 6.20 Å and none at 7.82 Å", "energy_meV_per_magnetic_atom": 14.0}, {"order": "spins opposed in all of the Co–Co pairs at 2.50 Å, all at 6.20 Å and none at 7.82 Å", "energy_meV_per_magnetic_atom": 91}]}, "structure": {"cell": {"a": 6.683, "b": 4.086, "c": 8.791, "beta": 111.2}, "sites": [["Co", "2e", 0.1019, 0.25, 0.0667], ["Ni", "2e", 0.1087, 0.25, 0.5716], ["Ni", "2e", 0.3068, 0.25, 0.3654], ["Ni", "2e", 0.502, 0.25, 0.1733], ["Ni", "2e", 0.5077, 0.25, 0.6712], ["Ni", "2e", 0.7089, 0.25, 0.9672], ["Ni", "2e", 0.9016, 0.25, 0.774], ["Zn", "2e", 0.3142, 0.25, 0.8742], ["Zn", "2e", 0.7041, 0.25, 0.4747], ["Zn", "2e", 0.9138, 0.25, 0.2727]], "relaxed_in": "r²SCAN", "starting_structure": "a calculated one from the Alexandria database"}, "ground_state": {"method": "r²SCAN", "program": "dft", "energy_above_hull_meV_per_atom": 60}, "notes_on_the_results": {"notes": ["By their coarse meshes of k-points, the list's energies can be several meV off.", "The polarisation is averaged over about 0.1 eV, and is negative since it favours the minority spin.", "This is the lowest state found from 13 collinear starts. The list's distances and energies, per magnetic atom, are from rougher runs with fewer k-points, on the structure relaxed from parallel spins. With the two compared states relaxed and with the full k-points, the best other state of short period (spins opposed in none of the pairs at 2.50 Å, none at 6.20 Å and all at 7.82 Å) lies 6.2 meV per magnetic atom higher. An order that turns over less often, as with two layers up and two down, or unevenly, as with one spin in four, lies closer to parallel spins, at +4.1 meV per magnetic atom with the full k-points, but isn't counted as the best other state. The list leaves out further states, from +15.6 up. The atoms that count as magnetic here are all of the Co and 1/6 of the Ni."]}}